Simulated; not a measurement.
{"formula": "La6Ge3SeS2", "space_group": "C2/m", "property": "optical response and colour of a metal", "method": {"name": "r²SCAN+rVV10", "program": "dft", "known_error": "In our tests on 21 metals, its reflectance near 633 nm missed the measured one by 4 percentage points in the median, but by 19 to 28 in copper, TiN and AuAl₂, and in an earlier test by 38 in VN."}, "notes": ["The spectrum is that of independent particles, without local fields or spin–orbit coupling. The free electrons' damping isn't calculated, but taken as 0.1 eV. The transitions between bands are smeared by 0.1 eV, and their lifetimes, which would smooth peaks and dips, are left out.", "A reflectance is a flat surface's at normal incidence, and the colour is that of its mirror reflection in daylight. They and ε are means over polarisations. The film is free-standing and has that mean ε, and the sunlight is AM1.5G. The sphere is far smaller than the wavelength, and a value for a range is a mean over photon energy. The dip is the lowest clear local minimum from 390 to 750 nm, and its place is only rough.", "r²SCAN+rVV10 misplaces the f levels of La, so the transitions from or to them are unreliable."], "caution": "Some of these results are doubtful; see the notes after them.", "structure": {"cell": {"a": 18.856, "b": 4.339, "c": 8.649, "beta": 102.88}, "sites": [["La", "4i", 0.1665, 0, 0.0835], ["La", "4i", 0.1692, 0, 0.584], ["La", "4i", 0.4997, 0, 0.2436], ["Ge", "2a", 0, 0, 0], ["Ge", "4i", 0.3339, 0, 0.6678], ["Se", "2c", 0, 0, 0.5], ["S", "4i", 0.3328, 0, 0.1661]], "relaxed_in": "r²SCAN+rVV10", "starting_structure": "a calculated one from the Alexandria database"}, "values": {"unscreened_plasma_energy_of_free_electrons_eV": null, "polarisation_of_plasmon_and_onset": "none, as they are those of the mean ε", "lowest_plasmon_eV": null, "interband_onset_eV": null, "reflectance_percent": {"450 nm": 33, "550 nm": 29, "633 nm": 32, "650 nm": 33}, "permittivity_at_633_nm": {"ε1": 4.4, "ε2": 8.1}, "dip_in_reflectance": {"wavelength_nm": 530, "reflectance_percent": 28}, "interband_ε2": {"0.5 eV": 21, "0.75 eV": 17, "1 eV": 14, "1.25 eV": 12, "1.5 eV": 12, "2 eV": 7.8, "3 eV": 7.6, "5 eV": 7.3}, "colour_CIELAB": {"L*": 62, "a*": 4, "b*": -4, "C*": 6}, "sunlight_absorbed_by_an_opaque_piece_percent": 63, "daylight_through_a_10_nm_film_percent": 50, "width_of_hyperbolic_range_eV": 0.0, "absorption_of_a_small_sphere_in_water_um2_per_um3": {"400 to 700 nm": 15, "700 to 1350 nm": 7.9}, "mean_interband_ε2_from_800_to_2500_nm": 15}, "ground_state": {"method": "r²SCAN+rVV10", "program": "dft", "energy_above_hull_meV_per_atom": 32, "magnetic_order": "none"}, "notes_on_the_results": {"notes": ["In this method it is a semimetal, whose few free carriers depend on how the Fermi level is smeared. Their plasma energy comes out about 1.3 eV (1.4 at 46° from a, 1.3 along b and 1.0 at 33° from c), which is too rough to count as a value, and the plasmon gets none either.", "Up to 8 eV, the mean ε₂ of the transitions between bands has local peaks of 8.3 at 2.7 eV, 8.5 at 6.1 eV and 7.3 at 7.2 eV. It is already over 1 at 0.3 eV, the lowest energy that is looked at, so no onset is given.", "At 633 nm, depending on the polarisation, the reflectance runs from 31 to 34%, a contrast of 3 points.", "The absorption of a small sphere of it in water has no strong, clear peak between 0.5 and 5 eV, but rises to 42 μm² per μm³ by 5 eV. The sphere's plasmon needs ε₁ near −3.5 and a small ε₂.", "From 6.38 eV to 7.19 eV, ε₁ is negative for one polarisation and positive for another, and that is the widest of several such stretches. But to count as hyperbolic it has to be larger in size than ε₂ in both, and no such range is 0.05 eV wide. Within that stretch it comes nearest at 7.01 eV, where ε is −1.0 + 7.1i along b and 0.98 + 7.3i at 37° from c.", "The remaining notes are on the crystal's structure and ground state.", "The ground state's bands, in r²SCAN+rVV10, touch or overlap only slightly, and that functional can close a real gap."]}, "run_times": {"this_property": ["r²SCAN+rVV10 single point with independent-particle optics (12 atoms, 200 k-points, 100-point k-mesh for the optics, 235 bands, k·p interpolation between the k-points): 97 s on 16 vCPUs (AMD EPYC)."]}}